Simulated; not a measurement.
{"formula": "Rb2FeCrSe4", "space_group": "Fddd", "property": "refractive index and optical absorption", "method": {"name": "r²SCAN+rVV10 by independent particles, moved to HSE06's gap, without excitons, local fields, phonons or spin–orbit coupling", "program": "dft", "known_error": "We have no test on magnets, and in our tests on 54 other crystals with direct gaps over 1.2 eV, it missed the refractive index measured below the gap by 3% on average."}, "notes": ["HSE06 can open a false gap in a magnetic chalcogenide, pnictide or intermetallic compound of V, Cr, Fe, Co or Ni that is really a metal, or make a real gap far too wide: in one of our tests three times the measured one.", "The onsets share the error of HSE06's gap. In our tests on 44 magnetic insulators of 3d metals, HSE06 missed the measured gap, mostly an edge of absorption, by 0.7 eV on average, and was usually too wide.", "Coordinates of k are in the reciprocal axes of the conventional cell.", "The remaining notes are on the crystal's structure and ground state.", "r²SCAN's large moments can open a gap in a chalcogenide or pnictide of Fe, Co or Ni that is really a metal, as FeSe is, though a real gap may also be over twice as wide.", "r²SCAN+rVV10 can choose the wrong magnetic order, or give one to a crystal that really has none."], "caution": "Some of these results are doubtful; see the notes after them.", "values": {"refractive_index_at_long_wavelengths": 2.35, "electronic_permittivity": 5.55, "refractive_index_at_589_nm": 2.4, "refractive_index_at_589_nm_by_polarisation": {"along a": 3.18, "along b": 2.19, "along c": 1.82}, "birefringence_at_long_wavelengths": 0.384, "birefringence_at_589_nm": 1.36, "abbe_number": null, "onset_of_direct_absorption_at_1_per_μm_eV": 1.79, "onset_above_band_gap_eV": 0.18, "onset_of_direct_absorption_at_10_per_μm_eV": 2.59, "direct_absorption_at_589_nm_per_μm": 5.0, "efficiency_of_an_ideal_solar_cell_0.5_μm_thick_by_direct_absorption_percent": 22.7}, "structure": {"origin_choice": 2, "cell": {"a": 5.76, "b": 13.562, "c": 23.994}, "sites": [["Rb", "16g", 0.125, 0.125, 0.4456], ["Fe", "8a", 0.125, 0.125, 0.125], ["Cr", "8b", 0.125, 0.125, 0.625], ["Se", "32h", 0.1186, 0.2778, 0.93]], "relaxed_in": "r²SCAN+rVV10", "starting_structure": "a calculated one from the Alexandria database"}, "ground_state": {"method": "r²SCAN+rVV10", "program": "dft", "energy_above_hull_meV_per_atom": 44, "magnetic_order": "antiferromagnetic"}, "notes_on_the_results": {"notes": ["Every transition is moved up by 1.00 eV, which makes the least direct gap 1.79 eV, as in HSE06. The band gap in HSE06 is 1.61 eV, and without phonons nothing is absorbed between the two.", "The transition across r²SCAN+rVV10's least direct gap, at a point near k = (0.48, 0, 0.02), is weak: its Kane energy 2|p|²/m is 0.06 eV, as a mean over polarisations (0.00 along a, 0.16 along b and 0.03 along c). The first transition at that point whose mean Kane energy is 1 eV or more lies 2.25 eV higher.", "Some polarisation reaches 1 per μm at 1.79 eV, and at 2.14 eV all of them do, a spread of 0.36 eV. By axis, it is first reached at 2.14 eV along a, 1.79 eV along b and 1.79 eV along c.", "Up to 9 eV, the mean ε₂, smoothed by 0.1 eV, has 5 peaks, of which the lowest in energy and the most prominent are 1.3 at 2.0 eV, 6.4 at 2.7 eV, 5.7 at 3.8 eV and 4.1 at 8.2 eV.", "Light of 589 nm lies above the direct gap, so the index there is the real part of a complex one, which we haven't tested and which can change fast with the wavelength. The mean index rises by 0.6833 from 656 to 486 nm, for an Abbe number of 2.1, which doesn't count, since the crystal absorbs at or near those wavelengths.", "The mean indices, the absorption, its onsets and the efficiency are from n and k averaged over the three principal polarisations, whose permittivities are the eigenvalues of the complex tensor. The electronic permittivity is the mean of those eigenvalues in the static limit, and so needn't be the mean index squared. At 589 nm the three polarisations have indices of 1.82, 2.19 and 3.18, and coefficients 4πk/λ of 8.8, 5.6 and 0.66 per μm. Where the polarisations differ much, a real film or powder can be far from their mean, depending on its grains' size and orientation.", "Sunlight (AM1.5G) offers 25.1 mA/cm² above the band gap of 1.61 eV, of which a film 500 nm thick on a mirror, with no reflection at its front, absorbs 18.9 by direct transitions. With only the radiative loss of a perfect absorber with that gap, a film's efficiency would be 22.7%. That is as uncertain as the absorption near the edge.", "The shift exceeds the gap that it corrects, so the strength of the absorption near the edge is uncertain. Where that absorption is strong, the index is uncertain too, even at long wavelengths. In a magnet one shift for all transitions is crude, and those within an ion's own shell, which colour many such crystals, are missing."]}, "run_times": {"this_property": ["HSE06 single point with band energies (16 atoms, 24 k-points, bands at 2 k-points, spin-polarised): 60 s on 16 vCPUs (AMD EPYC).", "r²SCAN+rVV10 single point with independent-particle optics (16 atoms, 80 k-points, 40-point k-mesh for the optics, 215 bands, k·p interpolation between the k-points, spin-polarised): 2.4 min on 16 vCPUs (Intel Xeon).", "r²SCAN+rVV10 single point with independent-particle optics (16 atoms, 80 k-points, 1 k-point for the optics, 46 empty bands, spin-polarised): 2.2 min on 16 vCPUs (Intel Xeon).", "Together these used 91 vCPU-minutes."]}}